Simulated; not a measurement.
{"formula": "C5H11Cl2N3", "space_group": "P2_1", "property": "spin–orbit splittings at the band edges", "method": {"name": "r²SCAN with spin–orbit coupling", "program": "dft", "known_error": "In our tests on 11 semiconductors with no atom heavier than tellurium, r²SCAN's split-off energies were typically 5% under the measured ones (in Carrier and Wei, arXiv:cond-mat/0403409), while its gaps are usually too narrow, and its spin splittings have had only one test against measurement (Sakano et al., arXiv:1205.3005)."}, "notes": ["The bands, and so the gap, were made self-consistent with spin–orbit coupling, with no atom moved.", "Coordinates of k are in the reciprocal axes of the conventional cell.", "The remaining notes are on the crystal's structure and ground state.", "In a crystal of molecules, the gap in r²SCAN+rVV10 was typically 35 to 45% narrower than by G₀W₀ in our tests."], "values": {"r²SCAN_gap_without_the_coupling_eV": 4.78, "r²SCAN_gap_with_the_coupling_eV": 4.77, "valence_top_at": "near k = (0.04, 0, −0.37)", "conduction_bottom_at": "Γ", "valence_spin_splitting_meV": 7, "conduction_spin_splitting_meV": 0, "conduction_spin_splitting_coefficient_α_eV_Å": "under 0.05"}, "structure": {"cell": {"a": 4.422, "b": 12.422, "c": 7.469, "beta": 92.66}, "sites": [["C", "2a", 0.009, 0, 0.4834], ["C", "2a", -0.01, 0.4178, 0.8215], ["C", "2a", 0.0067, 0.8152, 0.9357], ["C", "2a", 0.0853, 0.0144, 0.2884], ["C", "2a", 0.1964, 0.3375, 0.8021], ["H", "2a", 0.0221, 0.5971, 0.2916], ["H", "2a", 0.0637, 0.7835, 0.807], ["H", "2a", 0.0442, 0.5824, 0.7695], ["H", "2a", 0.1305, 0.659, 0.4813], ["H", "2a", 0.1635, 0.9435, 0.5524], ["H", "2a", 0.2215, 0.4703, 0.5032], ["H", "2a", 0.2394, 0.1404, 0.5648], ["H", "2a", 0.2935, 0.9506, 0.961], ["H", "2a", 0.3243, 0.0353, 0.2782], ["H", "2a", 0.3244, 0.2077, 0.9745], ["H", "2a", 0.3428, 0.3188, 0.6943], ["N", "2a", 0.0295, 0.1055, 0.5762], ["N", "2a", 0.1342, 0.9007, 0.0153], ["N", "2a", 0.1943, 0.2759, 0.9551], ["Cl", "2a", 0.4152, 0.5744, 0.1115], ["Cl", "2a", 0.4709, 0.7515, 0.596]], "relaxed_in": "r²SCAN+rVV10", "starting_structure": "a measured one from the Crystallography Open Database"}, "ground_state": {"method": "r²SCAN+rVV10", "program": "dft", "energy_above_hull_meV_per_atom": 139, "magnetic_order": "none"}, "notes_on_the_results": {"notes": ["Without the coupling, neither edge is a threefold level that lies clear of the other bands, so no split-off energy is given.", "Spins at the valence edge: the band's two branches lie 6.8 meV apart. The edge lies 0.123 Å⁻¹ from the zone-boundary point k = (0, 0, 0.5), where time reversal makes them meet, and 11 meV higher than the band there. That is more than the splitting, so the edge has been moved by something else, and no linear coefficient describes it. Close to that point the band's branches part by 2αk, with α of 0.06 eV Å roughly along [3 0 2] and next to nothing across it, which doesn't count as the edge's.", "Spins at the conduction edge: the band's two branches lie within 1 meV of each other. Near Γ they have no splitting that is linear in k, or one with a coefficient under 0.05 eV Å."]}, "run_times": {"this_property": ["r²SCAN single point (42 atoms, 24 k-points): 18 s on 4 vCPUs (AMD EPYC).", "r²SCAN single point (42 atoms, 96 k-points): 20 s on 16 vCPUs (AMD EPYC).", "r²SCAN single point with band energies, 3 runs (42 atoms, 24 k-points): from 7 s (bands at 20 k-points) to 22 s (bands at 86 k-points) on 16 vCPUs (AMD EPYC), summing to 47 s.", "r²SCAN+SOC single point with band energies (42 atoms, 24 k-points, with a search for the band edges over many further k-points): 97 s on 16 vCPUs (AMD EPYC).", "Together these used 45 vCPU-minutes."]}}